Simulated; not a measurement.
{"material": "amorphous Sb₃₆Ge₂₁Se₄₃", "family": "selector and phase-change alloys", "design": {"base": "Se", "second": "Ge", "second_percent": 21, "third": "Sb", "third_percent": 36, "fourth": null, "fourth_percent": 0}, "nominal_atomic_percent": {"Ge": 21.0, "Sb": 36.0, "Se": 43.0}, "method": "One cell of this glass, which learned potentials quenched from the melt and DFT then relaxed. One cell's values scatter about the glass's. The melts were cooled under a load, which was chosen to bring six trial glasses near their measured densities. So fast a quench leaves more disorder than a real glass has, and the composition may really crystallise or unmix. VASP then calculated the cells in r²SCAN+rVV10 at one k-point, without spin. A cell counts as relaxed if no force is over 0.15 eV/Å. A learned potential proposes how the ions follow a strain or a field, and directions in which it slides are pinned. That can leave one cell's modulus a fifth too high. The moduli are Voigt's averages, an upper bound. Neighbours are counted within 0.4 Å of the sum of their covalent radii but not across four-membered rings, and their means are over the atoms. The mean bond length averages each kind of bond's median. The formation energy is from the elements' crystals and molecules, whose runs had their own cutoff and k-meshes, with no correction. The electrons' responses are plain r²SCAN's. The spectrum is of independent electrons on a finer mesh, with the empty bands raised by HSE06's shift. Tauc's line is fitted where α is 100,000 to 400,000 per cm. The index is at 1550 nm, from that spectrum alone. The index leaves out the defects' absorption, below the Tauc gap or under 0.25 eV in r²SCAN. A nearly gapless cell's index can be a fifth from the others'.", "check_against_measurements": {"summary": "Against measurements on chalcogenide films and glasses, this method's mean error, and its root-mean-square error in a change, were: density 3% low and 4% (32 cases, and 1 with no value); Young's modulus 14% low and 20% (32 cases); index 7% high and 11% (18 cases); dielectric constant κ 4% high and 24% (8 cases, and 2 with no value); Tauc gap 22% low and 29% (27 cases). Over amorphous materials of all sorts, they were 1% high and 2% for 50 bond lengths, and 1% high and 13% for 53 coordination numbers. Between like materials the Tauc gap did no better than predicting no change. There were too few cases to judge dielectric constant κ. No formation energy or thermal conductivity was compared.", "properties": {"density": {"bar": "met", "least_change_taken_as_resolved": "10%"}, "Young's modulus": {"bar": "missed, with an error in a change of 20%, against a bar of 13% and 44% for predicting no change", "least_change_taken_as_resolved": "22%"}, "refractive index": {"bar": "missed, with an error in a change of 11%, against a bar of 3.5% and 22% for predicting no change", "least_change_taken_as_resolved": "13%"}, "mean bond length": {"bar": "missed, with an error in a change of 2.7% among films, against a bar of 2% and 22% for predicting no change", "least_change_taken_as_resolved": "4%"}, "mean coordination number": {"bar": "missed, with an error in a change of 13% (15% among films), against a bar of 10% and 69% for predicting no change", "least_change_taken_as_resolved": "17%"}}, "failed": {"Tauc gap, between like materials": "an error in a change of 29%, against a bar of 9% and 24% for predicting no change"}}, "atoms_in_the_cell": {"Ge": 21, "Sb": 36, "Se": 43}, "density_g_per_cm3": 5.224, "youngs_modulus_gpa": 24.845, "mean_coordination": 2.9, "mean_bond_length_angstrom": 2.647, "formation_energy_ev_per_atom": -0.065, "refractive_index": 4.246, "tauc_gap_ev": 0.484, "bulk_modulus_gpa": 18.913, "shear_modulus_gpa": 9.697, "hse06_gap_between_levels_at_gamma_ev": 0.521, "failures": ["It gave no response to a field. Its gap in r²SCAN is under 0.25 eV, which is too narrow for a finite field."], "structure_from_the_learned_potential": {"cubic_cell_side_angstrom": 14.33, "positions_angstrom": {"Ge": [[10.68, 4.942, 1.451], [11.846, 0.895, 2.346], [7.538, 5.743, 0.549], [6.79, 2.966, 11.452], [6.825, 1.986, 7.419], [6.441, 12.516, 13.972], [6.358, 9.06, 13.341], [12.963, 10.221, 2.503], [2.283, 2.314, 12.293], [1.632, 6.698, 6.276], [13.728, 12.15, 10.09], [2.348, 7.944, 9.148], [12.588, 10.701, 13.112], [4.25, 12.825, 5.193], [12.662, 1.385, 6.237], [2.355, 4.342, 1.228], [9.531, 13.991, 8.439], [10.162, 8.563, 0.69], [2.128, 13.206, 12.664], [8.879, 2.081, 4.45], [12.934, 4.097, 2.301]], "Sb": [[5.437, 9.162, 3.665], [5.718, 0.458, 12.725], [7.603, 7.227, 3.554], [10.224, 6.384, 8.494], [3.566, 13.285, 10.36], [14.208, 2.041, 11.244], [8.355, 9.899, 9.633], [3.542, 6.598, 4.353], [10.2, 12.496, 4.501], [1.213, 13.261, 6.519], [0.1, 3.937, 8.7], [6.699, 4.867, 9.465], [5.669, 13.568, 3.025], [9.317, 4.69, 5.772], [5.99, 11.531, 6.791], [9.716, 11.391, 7.573], [10.864, 8.646, 10.279], [12.202, 10.116, 8.2], [11.564, 7.903, 6.397], [14.186, 12.477, 1.858], [5.065, 6.277, 11.429], [13.823, 5.247, 5.662], [11.31, 1.095, 9.949], [1.108, 2.939, 4.825], [7.683, 7.677, 7.861], [7.33, 11.463, 4.246], [13.485, 6.626, 3.063], [0.649, 2.422, 2.012], [2.374, 4.918, 12.885], [3.174, 9.899, 11.85], [3.202, 0.724, 14.243], [9.125, 12.175, 0.241], [8.942, 8.913, 5.576], [13.828, 5.491, 12.758], [3.929, 3.743, 4.646], [9.46, 1.559, 13.843]], "Se": [[9.861, 6.139, 13.806], [8.8, 3.226, 7.862], [12.927, 13.913, 8.527], [9.182, 3.076, 11.756], [10.579, 10.411, 2.809], [1.503, 11.182, 13.675], [4.676, 11.983, 1.211], [8.611, 3.806, 1.844], [4.429, 3.557, 2.1], [2.087, 6.552, 2.205], [5.066, 3.474, 7.995], [4.522, 8.692, 9.628], [7.378, 7.509, 11.844], [13.82, 9.231, 4.416], [6.882, 5.468, 5.356], [12.852, 3.134, 13.201], [10.82, 6.611, 3.202], [14.211, 13.859, 12.023], [1.166, 8.33, 11.161], [4.121, 8.426, 13.82], [9.434, 0.118, 2.755], [12.956, 13.62, 3.947], [2.233, 11.579, 4.838], [10.002, 10.196, 13.011], [5.032, 9.156, 6.253], [11.967, 3.027, 8.126], [9.373, 13.706, 12.411], [6.579, 1.357, 5.164], [7.527, 9.319, 1.027], [11.784, 2.815, 4.075], [12.218, 12.779, 0.216], [6.151, 11.057, 12.083], [10.17, 0.568, 6.188], [13.065, 8.863, 0.514], [3.371, 0.346, 6.48], [7.155, 0.129, 8.861], [13.391, 5.768, 10.17], [2.638, 5.722, 8.286], [1.691, 11.964, 8.938], [3.127, 1.51, 10.135], [5.93, 4.41, 13.269], [7.016, 1.439, 0.421], [1.194, 8.838, 7.279]]}}, "structure_relaxed_by_dft": {"cubic_cell_side_angstrom": 14.355, "positions_angstrom": {"Ge": [[10.496, 4.751, 1.475], [11.842, 0.864, 2.367], [7.55, 5.909, 14.303], [6.606, 2.579, 11.171], [6.785, 2.143, 7.242], [6.668, 12.422, 0.081], [6.49, 9.111, 13.477], [13.216, 10.179, 2.36], [2.424, 2.259, 12.161], [1.411, 6.862, 6.252], [13.962, 11.954, 10.305], [2.438, 8.065, 9.13], [12.728, 10.667, 12.964], [4.223, 13.034, 5.206], [12.605, 0.99, 7.114], [2.305, 4.38, 1.173], [9.309, 14.007, 8.616], [10.396, 8.546, 0.667], [2.258, 13.152, 12.701], [9.014, 2.432, 4.205], [12.797, 4.074, 2.287]], "Sb": [[5.243, 9.223, 3.64], [5.875, 0.308, 12.875], [7.445, 7.283, 3.485], [10.46, 6.442, 8.23], [3.783, 13.216, 10.412], [0.226, 1.829, 10.764], [8.299, 9.669, 9.809], [3.246, 6.861, 4.221], [10.066, 12.581, 4.776], [1.26, 13.498, 6.666], [14.237, 4.217, 8.956], [6.738, 4.887, 9.452], [5.686, 13.715, 3.059], [9.289, 4.784, 5.703], [5.899, 11.583, 6.795], [9.33, 11.419, 7.74], [10.956, 8.625, 10.267], [11.957, 10.246, 8.076], [11.413, 8.122, 6.098], [14.244, 12.571, 1.864], [5.06, 6.288, 11.382], [13.664, 5.345, 5.558], [10.979, 0.903, 10.432], [1.08, 3.079, 4.84], [7.771, 7.45, 7.926], [7.26, 11.546, 4.264], [13.387, 6.643, 2.976], [0.61, 2.481, 2.061], [2.386, 4.859, 12.838], [3.356, 9.912, 11.948], [3.276, 0.74, 14.201], [9.762, 12.115, 0.614], [8.689, 8.949, 5.597], [13.833, 5.198, 12.967], [3.858, 4.064, 4.606], [9.418, 1.626, 13.861]], "Se": [[9.965, 5.619, 13.665], [8.797, 3.256, 7.795], [12.519, 13.468, 8.845], [9.081, 2.806, 11.51], [10.783, 10.299, 2.679], [1.689, 11.1, 13.734], [4.561, 12.1, 1.317], [8.413, 3.776, 2.11], [4.418, 3.753, 2.095], [1.911, 6.645, 1.985], [5.06, 3.708, 7.906], [4.65, 8.792, 9.561], [7.458, 7.408, 12.032], [0.001, 9.33, 4.164], [6.776, 5.607, 5.399], [13.037, 2.769, 12.701], [10.667, 6.564, 3.087], [0.019, 13.699, 12.07], [1.35, 8.387, 11.214], [4.283, 8.377, 13.928], [9.478, 14.293, 2.788], [13.07, 13.689, 3.918], [2.151, 11.836, 4.907], [10.218, 10.261, 13.017], [5.027, 9.184, 6.268], [11.843, 2.865, 8.69], [9.27, 13.701, 12.66], [6.501, 1.571, 5.009], [7.732, 9.34, 1.093], [11.753, 2.757, 4.096], [12.334, 12.884, 0.086], [6.403, 11.144, 12.315], [10.101, 0.474, 6.411], [13.278, 8.855, 0.323], [3.419, 0.564, 6.488], [6.927, 0.281, 8.774], [13.3, 5.996, 10.532], [2.497, 5.825, 8.222], [1.855, 12.094, 8.967], [3.573, 1.463, 10.1], [5.985, 4.29, 13.027], [6.983, 1.665, 0.414], [1.147, 8.996, 7.35]]}}, "run_times": ["melt and quench on a learned NEP in LAMMPS, and an anneal on PET-MAD-S 1.6, 6 runs (100 atoms): 1,060 to 1,132 s each on 4 vCPUs (AMD EPYC).", "r²SCAN+rVV10 relaxation in VASP, 6 runs (100 atoms): 530 to 1,639 s each on 16 vCPUs (AMD EPYC, Intel Xeon).", "r²SCAN response to a field in VASP, with no result, 3 runs: 85 to 8,235 s each on 16 vCPUs (AMD EPYC).", "r²SCAN+rVV10 elastic constants in VASP, 6 runs (100 atoms): 626 to 1,586 s each on 16 vCPUs (AMD EPYC, Intel Xeon).", "HSE06 levels in VASP, 4 runs (100 atoms): 152 to 446 s each on 16 vCPUs (AMD EPYC, Intel Xeon).", "r²SCAN optical spectrum in VASP, 4 runs (100 atoms): 336 to 973 s each on 16 vCPUs (AMD EPYC, Intel Xeon).", "r²SCAN response to a field in VASP (100 atoms): 1,265 s on 16 vCPUs (Intel Xeon).", "r²SCAN+rVV10 force constants in VASP (100 atoms): 1,353 s on 16 vCPUs (Intel Xeon)."]}